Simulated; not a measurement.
{"formula": "RbHSO4", "space_group": "P2_1/c", "property": "elastic stiffness", "method": {"name": "r²SCAN, from the stresses under strains of about 1% with the atoms relaxed, at 0 K", "program": "dft", "known_error": "In our tests of r²SCAN on semiconductors and insulators without moments, the bulk modulus was typically 6% from the measured one (167 crystals), and the shear modulus 4%, mostly too high (57)."}, "notes": ["The constants are the independent ones, in Voigt's notation, with x along a and y in the plane of a and b.", "The first three moduli are a polycrystal's, as Hill's means of Reuss's and Voigt's bounds, and they give the sound speeds and the Debye temperature. The hydrostatic bulk modulus is a single crystal's, in the limit of zero pressure. The minimum conductivity is Cahill's estimate of what vibrations alone would carry in the same solid fully disordered, at high temperature, and isn't the crystal's.", "An elastically stable crystal can still have unstable vibrations.", "The remaining notes are on the crystal's structure and ground state.", "The gap in r²SCAN is typically 20 to 30% too narrow, by our tests."], "caution": "Some of these results are doubtful; see the notes after them.", "values": {"bulk_modulus_GPa": 20.0, "shear_modulus_GPa": 8.2, "young_modulus_GPa": 21.6, "poisson_ratio": 0.32, "elastically_stable": true, "elastic_constants_GPa": {"C11": 43.4, "C12": 15.2, "C13": 11.8, "C22": 36.6, "C23": 19.7, "C33": 29.0, "C44": 14.6, "C55": 7.0, "C66": 9.8, "C15": -5.3, "C25": 1.8, "C35": -6.4, "C46": -0.7}, "density_g_per_cm3": 2.95, "hydrostatic_bulk_modulus_GPa": 17.4, "bulk_modulus_bounds_GPa": [17.4, 22.5], "shear_modulus_bounds_GPa": [5.9, 10.4], "universal_anisotropy_index": 4.1, "bulk_over_shear_modulus": 2.44, "young_moduli_along_x_y_z_GPa": [31.0, 13.7, 10.3], "linear_compressibilities_along_x_y_z_per_TPa": [21.0, -8.22, 44.5], "longitudinal_sound_speed_km_per_s": 3.24, "transverse_sound_speed_km_per_s": 1.67, "mean_sound_speed_km_per_s": 1.87, "debye_temperature_K": 227, "minimum_lattice_thermal_conductivity_W_per_m_K": 0.61}, "measured": ["Measured: density 2.892 g/cm³ (289 K).", "Measured: density 2.892 g/cm³ (monoclinic).", "Measured: density 2.9 g/cm³ (monoclinic, 298 K)."], "structure": {"cell": {"a": 7.435, "b": 7.801, "c": 7.492, "beta": 108.77}, "sites": [["Rb", "4e", 0.201, 0.1256, 0.1968], ["H", "4e", 0.3836, 0.6971, 0.932], ["S", "4e", 0.2505, 0.6242, 0.2077], ["O", "4e", 0.097, 0.7532, 0.6334], ["O", "4e", 0.2028, 0.0126, 0.816], ["O", "4e", 0.3302, 0.559, 0.0649], ["O", "4e", 0.4245, 0.7278, 0.3428]], "relaxed_in": "r²SCAN", "starting_structure": "a calculated one from the Materials Cloud three-dimensional crystals database, as copied in the data set Massive Atomic Diversity"}, "ground_state": {"method": "r²SCAN", "program": "dft", "energy_above_hull_meV_per_atom": 0, "magnetic_order": "none"}, "notes_on_the_results": {"notes": ["The crystal is so anisotropic that its polycrystal's shear modulus, and what follows from that, is only a rough guide."]}, "run_times": {"this_property": ["r²SCAN relaxation in a fixed cell for the elastic constants, 9 runs (28 atoms, 48 k-points): from 20 s (7 steps) to 38 s (8 steps) on 16 vCPUs (AMD EPYC), summing to 4.5 min."]}}